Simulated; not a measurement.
{"property": "XPS core-level shifts at a defect", "host": "hexagonal La₂O₃", "formula": "La2O3", "space_group": "P-3m1", "defect": "a vacancy of La next to an interstitial H", "symbol": "v_La–H_i(-2)", "charge": -2, "series": ["Core-level shifts of the host's atoms around an interstitial guest next to a vacancy of La in hexagonal La₂O₃"], "method": "Every value is calculated by DFT, and not measured, in the plane-wave PAW program VASP 6.6.1. The cell has 120 sites, on a lattice from r²SCAN in our DFT code, with one mean-value k-point, a cutoff of 410 eV and the PAW files H, La and O. The start is the lowest state of this charge in an earlier search of many sites, shapes and spins, in r²SCAN and HSE06. Its relaxation is in the meta-GGA r²SCAN, as a closed shell. That state's bonds, charges and core levels are used to choose at most three atoms, within 5.5 Å of the defect. On that structure, r²SCAN, the screened hybrid HSE06 and the GGA PBEsol give each one's binding energy as the difference of two total energies (ΔSCF), without and with a whole core hole. Its electron leaves the cell, the valence electrons relax, and the atoms and the other core electrons are held. The hole has no spin, and there is no spin–orbit coupling. Such an energy holds a constant of the PAW file, so only its shift is given, from a reference in the same supercell. Our own code aligns each cell with the perfect one by its far atoms' core levels, and takes out the potential of a charged defect's images, as Kumagai and Oba's point charges (Phys. Rev. B 89, 195205) in the crystal's calculated static permittivity. Bader charges are from critic2, with the smooth valence density summed in the whole density's basins, so they can differ from all-electron ones. The warm-ups start from neutral atoms' density, which in a charged cell draws a harmless warning from VASP's mixer (BRMIX).", "definitions": "A positive shift is to a higher binding energy. It's that between two peaks of one sample, with one Fermi level, in the limit of few defects. A defect that moves the Fermi level also moves all the peaks together, which isn't counted. A charged defect's own potential is counted, with no screening by free carriers or by a nearby defect of the other sign. The initial-state part is from the Kohn–Sham core level in the ground state, and the screening part is the rest, which is negative where the electrons screen the hole better than at the reference. The final state is the one that an SCF with a closed shell reached, and there are no satellites, widths or intensities. Few atoms lie beside a dilute defect, so a shift doesn't show that its peak could be seen. A small v is a vacancy.", "lab_check": "This method missed its lab check, whose mark was a mean miss of 25%. On 36 shifts of a host's atom with one or two known bonds changed, r²SCAN's mean miss was 0.63 eV, or 56% of the measured shifts' mean size (59% in HSE06 and 52% in PBEsol). Of the 34 that were measured at 0.3 eV or more, it gave 33 the right sign and 1 almost no shift, but it gave the smaller shift of Si–H in silicon the wrong sign. All are lines of O, C, Si, Ge or As, so no metal's line was checked, and none was measured at a lone defect in a bulk crystal. They are of the same bond at a surface, at an interface or in a film, where its strain, screening and charge differ. Our shift was too large in 13 of the 14 where our defect was charged (mostly O–H), and too small in 15 of the 22 where it was neutral. On 6 shifts between two forms of a guest, mostly in heavily doped or implanted samples, r²SCAN's mean miss was 2.55 eV (89%), with every sign right. Most of that miss is from two shifts in SiO₂ between forms of opposite charge, which it made about 2.5 times too large.", "known_error": "In our tests in r²SCAN, a cell about twice as large moved 35 shifts at 16 charged defects by a mean 0.02 eV (1.5% of their mean size) and at most 0.08, and 12 shifts at 6 neutral ones by a mean 0.04 eV (6%) and at most 0.15, at a deep defect in silicon. A cutoff of 600 eV with harder PAW files for the light elements moved 20 shifts by a mean 0.01 eV (0.7%). Like atoms' core levels in the perfect cells differ by up to 0.04 eV, and mostly by under 0.01, so a shift of under 0.1 eV means little. Searching 61 defects again, with three times the random moves, found a lower state at 7 of their 183 stable charges (4%).", "notes": ["H has no core level."], "lines": [{"line": "O 1s", "atom": "O2", "which": "an O that is bonded to H, and is on or near a site of its own, 1.0 Å from the nearest part of the defect", "neighbours_in_r²SCAN": "1 H at 0.97 Å and 3 La at 2.52 to 2.55 Å", "Bader_charge_in_r²SCAN_e": -1.39, "against": "the line of O on the same kind of site in the perfect crystal", "shift_eV": {"r²SCAN": 1.87, "HSE06": 1.91, "PBEsol": 1.66}, "shift_from_the_mean_line_of_all_its_sites_eV": {"r²SCAN": 2.0, "HSE06": 2.04, "PBEsol": 1.79}, "agreement_between_methods": "The three methods agree on the sign. They span 0.25 eV, or 14% of their mean size.", "parts_in_r²SCAN_eV": {"initial_state": 0.83, "screening": 1.04}, "alignment_and_images_included_in_r²SCAN_eV": -0.39, "reference_sites_in_r²SCAN": [{"share": 0.33, "neighbours": "6 La at 2.73 Å", "Bader_charge_e": -1.44, "shift_from_the_mean_eV": -0.26}, {"is_this_atom's": true, "share": 0.67, "neighbours": "4 La at 2.37 to 2.45 Å", "Bader_charge_e": -1.36, "shift_from_the_mean_eV": 0.13}]}, {"line": "O 1s", "atom": "O3", "which": "of the O at and around the defect, the one with the largest negative initial-state shift, which is on or near a site of its own, 2.5 Å from the nearest part of the defect", "neighbours_in_r²SCAN": "3 La at 2.29 to 2.33 Å", "Bader_charge_in_r²SCAN_e": -1.34, "against": "the line of O on the same kind of site in the perfect crystal", "shift_eV": {"r²SCAN": -0.61, "HSE06": -0.65, "PBEsol": -0.61}, "shift_from_the_mean_line_of_all_its_sites_eV": {"r²SCAN": -0.48, "HSE06": -0.52, "PBEsol": -0.48}, "agreement_between_methods": "The three methods agree on the sign. They span 0.04 eV, or 6% of their mean size.", "parts_in_r²SCAN_eV": {"initial_state": -0.56, "screening": -0.05}, "alignment_and_images_included_in_r²SCAN_eV": -0.38, "reference_sites_in_r²SCAN": [{"share": 0.33, "neighbours": "6 La at 2.73 Å", "Bader_charge_e": -1.44, "shift_from_the_mean_eV": -0.26}, {"is_this_atom's": true, "share": 0.67, "neighbours": "4 La at 2.37 to 2.45 Å", "Bader_charge_e": -1.36, "shift_from_the_mean_eV": 0.13}]}], "structure_in_r²SCAN": {"shape": "One H lies between the sites, with 1 O at 0.97 Å. A 7-fold site of La is empty, 1.16 Å from the H. Of the host's other atoms, these have drawn together: La–O from 3.68 to 2.68 Å.", "largest_force_eV_per_Å": 0.04, "triplet_above_the_closed_shell_at_this_structure_and_k_point_eV": 4.28, "nearest_and_most_shifted_atoms": {"columns": "atom, x, y and z (Å from the defect's middle), Bader charge (e), and initial-state shift (eV; La 3d and O 1s) from its own site in the perfect crystal, or for one of the defect's own atoms from its reference", "rows": ["H1 0.469 0.277 -0.195 +0.63 –", "O2 1.273 0.739 -0.481 -1.39 +0.83", "O3 -0.460 -2.636 -0.567 -1.34 -0.56", "O4 -2.510 0.921 -0.562 -1.34 -0.55", "O5 1.773 -1.524 1.787 -1.42 -0.44", "O6 -0.424 2.342 1.772 -1.42 -0.46", "O7 -2.673 -1.569 1.832 -1.42 -0.46", "La8 3.448 -0.329 0.228 +2.10 -0.05", "La9 1.525 0.880 -3.017 +2.08 -0.09", "La10 1.435 3.166 0.221 +2.10 -0.10", "O11 -0.472 -0.260 -3.146 -1.37 -0.48", "La12 1.499 0.877 3.158 +2.09 -0.07", "O13 -0.469 -0.222 3.786 -1.37 -0.17", "O14 3.417 -0.244 -2.196 -1.37 -0.10", "O15 1.505 3.086 -2.218 -1.37 -0.12", "La16 -0.494 -2.489 3.108 +2.10 +0.00", "La17 3.451 -2.548 3.211 +2.07 -0.44"]}, "primitive_cell_Å": ["3.9352 0.0000 0.0000", "-1.9676 3.4080 0.0000", "0.0000 0.0000 6.1270"], "supercell_matrix": [[2, 4, 0], [2, -2, 0], [-1, -2, -2]], "nearest_image_Å": 13.6}, "run_times": ["r²SCAN relaxation in VASP, with core levels and a triplet's single point (120 atoms): 4,186 s on 16 vCPUs (Intel Xeon).", "r²SCAN relaxation of the perfect cell in VASP, with core levels (120 atoms): 1,021 s on 16 vCPUs (AMD EPYC).", "r²SCAN single point in VASP, and its Bader charges in critic2, 2 runs (120 atoms): 481 to 1,052 s each on 16 vCPUs (AMD EPYC).", "r²SCAN single points without a core hole and with each, in VASP, from a semilocal warm-up, 2 runs (120 atoms): 2,306 to 4,034 s each on 16 vCPUs (AMD EPYC).", "HSE06 single point without a core hole, in VASP, from a semilocal warm-up, 2 runs (120 atoms): 1,659 to 1,760 s each on 16 vCPUs (AMD EPYC, Intel Xeon).", "HSE06 single point with a core hole, in VASP, from a semilocal warm-up, 4 runs (120 atoms): 1,027 to 1,929 s each on 16 vCPUs (AMD EPYC, Intel Xeon).", "PBEsol single points without a core hole and with each, in VASP, from a semilocal warm-up, 2 runs (120 atoms): 540 to 1,007 s each on 16 vCPUs (AMD EPYC).", "PBEsol single point without a core hole, in VASP, from a semilocal warm-up (120 atoms): 292 s on 16 vCPUs (AMD EPYC)."]}